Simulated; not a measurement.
{"formula": "Ra3VO5", "space_group": "I4/mcm", "property": "electric field gradients and quadrupole couplings", "method": {"name": "r²SCAN+U (U = 1 eV on V)", "program": "dft", "known_error": "In our tests on 74 crystals, none a known magnet or with a U, 83 quadrupole couplings lay typically 10% from the measured ones, but small ones can be far off, and in four salts with nearly degenerate d orbitals Fe's Mössbauer splittings were mostly 1.6 to 3 times too large."}, "notes": ["The gradients are for atoms at rest. Vzz is the tensor's principal value of largest size. A coupling is the size of eQVzz/h, for the isotope's tabulated quadrupole moment Q (Stone, IAEA, INDC(NDS)-0833, 2021). A site's number counts its element's sites in the structure's order.", "We haven't compared a gradient at Ra1 and Ra2 with measurement, so the known error doesn't cover it.", "The gradients are those of the magnetic state, whose order, uneven filling of the orbitals or slight distortion can give a site a gradient or an asymmetry that the structure's symmetry forbids. Where it makes a site's atoms differ, the largest is given. An NQR line leaves out the hyperfine field of that order, which would split it.", "The values leave out spin–orbit coupling.", "The remaining notes are on the crystal's structure and ground state.", "Nearly all the compounds of Ra from which the hull is built are copies of like elements' compounds, so a missing competing phase is likelier than usual.", "r²SCAN+U can choose the wrong magnetic order, or give one to a crystal that really has none.", "A U can give moments to a compound with one d electron that really has none, as it does the metal SrVO₃, and VO₂, whose ions really pair."], "caution": "The crystal's structure or ground state is in some doubt; see the notes after the results.", "values": {"sites": {"Ra1": {"Vzz_1e21_V_per_m2": -12.8, "asymmetry": 0.0}, "Ra2": {"Vzz_1e21_V_per_m2": -33.1, "asymmetry": 0.04}, "V": {"Vzz_1e21_V_per_m2": 6.79, "asymmetry": 0.0, "Vzz_axis": "along c", "isotope": "51V", "quadrupole_coupling_size_MHz": 8.54, "highest_NQR_line_MHz": 1.83}, "O1": {"Vzz_1e21_V_per_m2": 2.59, "asymmetry": 0.0, "isotope": "17O", "quadrupole_coupling_size_MHz": 1.61, "highest_NQR_line_MHz": 0.482}, "O2": {"Vzz_1e21_V_per_m2": -1.4, "asymmetry": 0.23, "isotope": "17O", "quadrupole_coupling_size_MHz": 0.868, "highest_NQR_line_MHz": 0.258}}}, "structure": {"cell": {"a": 7.506, "c": 12.083}, "sites": [["Ra", "4a", 0, 0, 0.25], ["Ra", "8h", 0.1811, 0.6811, 0], ["V", "4b", 0, 0.5, 0.25], ["O", "4c", 0, 0, 0], ["O", "16l", 0.1323, 0.6323, 0.3422]], "relaxed_in": "r²SCAN+U (U = 1 eV on V)", "starting_structure": "a guess, made by putting other elements into another crystal's structure, with its cell estimated from like compounds, by learned potentials and a fit to DFT's volumes"}, "ground_state": {"method": "r²SCAN+U", "program": "dft", "energy_above_hull_meV_per_atom": 0, "magnetic_order": "antiferromagnetic", "kind_of_order_is_decided_in_this_method": false}, "notes_on_the_results": {"notes": ["By Löwdin's projections, V's d orbitals hold 3.33 electrons, and dxy + dx²−y² − (dxz + dyz)/2 − dz² is +0.58, with z along the axis of Vzz. These counts move charge from anions to cations, so they compare only between sites with like neighbours, and to about 0.03 electron. A positive imbalance makes Vzz more positive, but uneven p orbitals, which aren't counted, often outweigh it.", "The remaining notes are on the crystal's structure and ground state.", "The magnetic order is undecided, since the lowest states are too close to rank with confidence.", "The gap depends on the order: in r²SCAN+U and on the same k-points, another state, with a net moment of 1.0 μB per formula unit, has a gap that is 0.20 eV narrower.", "The electrons with a U may settle in several states, and this is the lowest that a search found in this cell."]}, "run_times": {"this_property": ["r²SCAN+U single point with electric field gradients (18 atoms, 5×5×5 k-mesh, spin-polarised): 38 s on 16 vCPUs (Intel Xeon).", "r²SCAN+U single point (18 atoms, 5×5×5 k-mesh, spin-polarised): 56 s on 16 vCPUs (Intel Xeon).", "Together these used 25 vCPU-minutes."]}}